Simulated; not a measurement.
{"title": "Electromigration barriers: the Si adatom on TiSi(001)", "crystal": {"formula": "TiSi", "structure": "FeB type", "space group": "Pnma (62)", "r²SCAN conventional cell's edges in Å, and its angles": [6.506, 3.631, 4.99, 90.0, 90.0, 90.0]}, "face": "An ideal cut, bare and relaxed, with no search for a reconstruction or segregation. It has Si and Ti outermost. Of this plane's 2 ideal cuts it's the lowest in r²SCAN, at the exact composition. Those cuts are all between whole layers. A face with only part of its top layer wasn't among them, and can be lower.", "method": "Plane-wave PAW DFT, in a periodic slab of 96 atoms, 8.6 Å thick, with its lowest layers held, about 15 Å of vacuum and a dipole correction, at the perfect crystal's lattice at 0 K, with no spin–orbit coupling or zero-point energy. The learned potential PET-MAD proposed the starting structures, and gives none of the values. Structures and vibrations are r²SCAN's, without spin, with 0.25 eV of Gaussian smearing and k-points about 0.25 Å⁻¹ apart. Energies are single points on an interpolated mesh that is twice as fine, extrapolated from 0.15 eV of smearing to none, each with a search for lower electronic and magnetic states at 0.25 Å⁻¹. PBEsol and RPBE take those structures, scaled to their own volumes of the crystal. The smooth cutoff's middle is 360 eV in r²SCAN and 360 eV in the others.", "lab_check": "This method missed its lab check. The main method differed from 11 measured barriers of a metal's own adatom, on faces of Al, Cu, Ir, Rh and W, by 22% on average (9 too high), and gave no value for 1 more. Our limit for passing is 20%. Vacancies, formation energies and compounds' faces are unchecked.", "our_tests": "In r²SCAN, on pure metals, larger slabs moved 47 defects' easiest barriers on average by 5% of their mean size (0.29 eV at most, and 8 by over 10%), their formation energies by 10% (0.22 eV, and 22), and 39 activation energies by 4% (0.28 eV, and 7). Denser k-points moved barriers and activation energies by under 1% on average, and δD's prefactor by up to twofold. Compounds' faces weren't tested so. A search can miss a lower form or route. ", "about": "As this defect travels it carries 1 Si atom with it. A migration barrier is the highest saddle of the lowest route found on which the defect advances without end, over the lowest form that has the same atoms, which needn't lie on that route. How much it carries depends on its number too, so the activation energy adds its formation energy, with atoms taken from or given to the bulk. That is an effective energy at 300 °C, with the chemical potentials that the bulk's single defects set at the exact composition. δD is its number per area in equilibrium, with its vibrations' entropy, times its diffusion coefficient and an atom's volume, on a terrace with no steps or thermal expansion. Neither δD nor the activation energy is given where it forms for under 0.15 eV in this slab, since a face with so cheap a defect wouldn't stay as it was cut. Rates are from classical harmonic transition-state theory, with the forms in equilibrium with each other, and are poor for barriers under about 0.15 eV. All methods use r²SCAN's vibrations of all the free atoms, in which any mode under 1.0 THz counts as that, but for a saddle's unstable one. Diffusion is that of a walk on the listed hops. A hop with no prefactor of its own takes that of r²SCAN's limiting one, and a form with no vibrations of its own takes the entropy of r²SCAN's lowest. The walk's count of parallel paths can be threefold off. The temperatures stand for a working chip, an accelerated test and the hottest step in making its wiring, at zero pressure. The current's force isn't calculated here. Lengths are in Å, volumes in Å³, charges in e and moments in μB. Bader charges are rough, and are left out where the program found their basins unstable.", "search": {"about": "The potential tried the extra atom's hops, alone and in exchange with a neighbour. The defect could have at most two further misplaced atoms or empty sites, within about 5 Å, and no deeper than 1.6 Å. That width left out its displaced neighbours. A second search, from another seed, went on from the first. It sought no saddle over 7 eV. r²SCAN screened the likely hops by single points, and refined the lowest routes by climbing-image elastic bands.", "on the potential": {"forms": 7, "elastic bands": 53}, "in r²SCAN": {"single points": 9, "relaxations": 5, "elastic bands": 5}}, "effective formation energy of its lowest form, eV": {"r²SCAN": -0.01, "PBEsol": 0.01, "RPBE": 0.0, "spread": "0.02 eV"}, "supercell": [[10.8941, -6.5063, 0.0], [10.8941, 6.5063, 0.0], [0.0, 0.0, 24.0]], "top layers of the clean face, in r²SCAN": {"Si": {"mean Bader charge": -1.19}, "Ti": {"mean Bader charge": 1.24}}, "forms, with energies over each method's lowest": [{"form": 1, "energy, eV": {"r²SCAN": 0.0, "PBEsol": 0.0, "RPBE": 0.0}, "in r²SCAN": {"parts": [{"part": "Si adatom", "height over the top": 0.83, "straight beneath": "Ti, 4.5 down", "neighbours": {"Si": "1 at 2.26, 1 at 2.49", "Ti": "2 at 2.90, 2 at 2.91"}, "Bader charge": -0.32}], "structure": {"elements, in order": "Si18Ti18Si31Ti30", "positions": [[13.6176, -2.967, 6.5819], [2.7235, 0.2862, 7.6323], [11.8019, -0.2862, 9.0767], [6.3549, 3.5393, 6.5819], [6.3549, 0.2862, 7.6323], [15.4333, -0.2862, 9.0767], [9.9863, 3.5393, 6.5819], [9.9863, 0.2862, 7.6323], [19.0647, -0.2862, 9.0767], [13.6176, 3.5393, 6.5819], [13.6176, 0.2862, 7.6323], [0.9078, -0.2862, 9.0767], [6.3549, -2.967, 6.5819], [17.249, 0.2862, 7.6323], [4.5392, -0.2862, 9.0767], [9.9863, -2.967, 6.5819], [20.8804, 0.2862, 7.6323], [8.1706, -0.2862, 9.0767], [11.8019, -1.1445, 6.5], [11.8019, -4.3977, 7.7143], [13.6176, -2.1087, 8.9948], [15.4333, -1.1445, 6.5], [4.5392, 2.1086, 7.7143], [17.249, -2.1087, 8.9948], [19.0647, -1.1445, 6.5], [8.1706, 2.1086, 7.7143], [9.9863, 4.3976, 8.9948], [11.8019, 5.3618, 6.5], [11.8019, 2.1086, 7.7143], [13.6176, 4.3976, 8.9948], [4.5392, -1.1445, 6.5], [15.4333, 2.1086, 7.7143], [6.3549, -2.1087, 8.9948], [8.1706, -1.1445, 6.5], [8.1706, -4.3977, 7.7143], [9.9863, -2.1087, 8.9948], [11.8019, -3.5496, 10.132], [13.6216, -2.9645, 11.583], [2.7119, 0.2747, 12.6537], [11.8019, -3.3785, 15.3009], [15.4278, -3.5453, 10.1185], [6.3572, 3.5224, 11.5552], [6.339, 0.2597, 12.6451], [15.4644, -0.2918, 14.2015], [15.4533, -3.4499, 15.1441], [8.1661, 2.9638, 10.1115], [9.9842, 3.5243, 11.5532], [9.9178, 0.2771, 12.5791], [19.0895, -0.2786, 14.2232], [8.2213, 2.9564, 15.1553], [11.8018, 2.968, 10.1076], [13.6195, 3.5243, 11.553], [13.6861, 0.2774, 12.5794], [0.9076, -0.2603, 14.2346], [11.8014, 2.9596, 15.1264], [15.4377, 2.9638, 10.1115], [6.3525, -2.9839, 11.5552], [17.2645, 0.26, 12.6451], [4.5137, -0.2788, 14.2235], [15.382, 2.9567, 15.1554], [8.1761, -3.5452, 10.1185], [9.9823, -2.9643, 11.5831], [20.8916, 0.2748, 12.6535], [8.1392, -0.2921, 14.2015], [8.1503, -3.4497, 15.1442], [11.8024, -0.9778, 15.9706], [11.8017, -0.2304, 13.835], [2.7231, 1.1395, 10.1994], [11.8021, -1.1579, 11.4562], [11.802, -4.3684, 12.7466], [13.6112, -2.0895, 14.0027], [2.7206, 1.3988, 15.0478], [6.3481, 1.141, 10.1948], [15.4646, -1.1657, 11.5123], [4.5398, 2.082, 12.6822], [17.2987, -2.1727, 13.959], [6.3383, 1.3436, 15.0464], [9.9837, 1.153, 10.1684], [19.0762, -1.1588, 11.533], [8.1512, 2.0913, 12.6706], [10.0001, 4.3246, 13.9617], [10.0543, 1.1796, 15.0856], [13.62, 1.153, 10.1685], [11.8018, 5.3502, 11.5359], [11.8019, 2.0837, 12.6461], [13.603, 4.3244, 13.9617], [13.549, 1.1801, 15.0859], [17.2557, 1.141, 10.1947], [4.5273, -1.1589, 11.533], [15.4525, 2.0917, 12.6706], [6.3047, -2.1727, 13.959], [17.2652, 1.344, 15.0465], [9.9866, -5.3667, 10.1993], [8.1392, -1.1657, 11.5123], [8.1698, -4.4241, 12.6823], [9.9926, -2.0897, 14.0029], [9.9887, -5.1077, 15.0477]]}}}, {"form": 2, "energy, eV": {"r²SCAN": 0.65, "PBEsol": 0.65, "RPBE": 0.52}, "in r²SCAN": {"parts": [{"part": "Si adatom", "height over the top": 1.4, "straight beneath": "Si, 5.0 down", "neighbours": {"Si": "2 at 2.34", "Ti": "1 at 2.64, 1 at 2.71"}}]}}, {"form": 3, "energy, eV": {"r²SCAN": 0.84, "PBEsol": 0.89, "RPBE": 0.72}, "in r²SCAN": {"parts": [{"part": "Si adatom", "height over the top": 1.38, "straight beneath": "no atom", "neighbours": {"Si": "1 at 2.49, 1 at 2.53", "Ti": "2 at 2.51"}}]}}, {"form": 4, "energy, eV": {"r²SCAN": 1.1, "PBEsol": 0.98, "RPBE": 0.94}, "in r²SCAN": {"parts": [{"part": "Si adatom", "height over the top": 0.84, "straight beneath": "no atom", "neighbours": {"Ti": "2 at 2.48", "Si": "2 at 2.55"}}]}}], "hops, with energies likewise": [{"hop": 1, "from form": 3, "to form": 1, "moves": ["Si goes 1.91 Å"], "saddle, eV": {"r²SCAN": 0.87, "PBEsol": 0.91, "RPBE": 0.77}}, {"hop": 2, "from form": 4, "to form": 1, "moves": ["Si goes 1.82 Å"], "saddle, eV": {"r²SCAN": 1.12, "PBEsol": 0.97, "RPBE": 0.96}, "r²SCAN Vineyard prefactor from form 1, THz": 16.0}, {"hop": 3, "from form": 2, "to form": 1, "moves": ["Si goes 2.78 Å"], "saddle, eV": {"r²SCAN": 1.16, "PBEsol": 1.03, "RPBE": 1.0}, "r²SCAN Vineyard prefactor from form 1, THz": 47.0}, {"hop": 4, "from form": 2, "to form": 3, "moves": ["Si goes 3.21 Å"], "saddle, eV": {"r²SCAN": 1.71, "PBEsol": 1.77, "RPBE": 1.5}, "r²SCAN Vineyard prefactor from form 1, THz": 13.0}], "directions": {"along [010]": {"the hops in one period of r²SCAN's route, each in some orientation and sense": [2, 2], "limiting hop": {"r²SCAN": 2, "PBEsol": 2, "RPBE": 2}, "migration barrier, eV": {"r²SCAN": 1.12, "PBEsol": 0.97, "RPBE": 0.96, "spread": "0.16 eV, or 16% of their mean size"}, "rates": {"r²SCAN unstable mode, i THz": 3.4, "r²SCAN Vineyard prefactor from form 1, in the fixed cell, THz": 16.0, "log10 of the passages over one such saddle each way, per second, over the number of defects in the lowest form": {"100 °C": {"r²SCAN": -1.9, "PBEsol": 0.1, "RPBE": 0.3, "spread": 2.2}, "300 °C": {"r²SCAN": 3.4, "PBEsol": 4.7, "RPBE": 4.8, "spread": 1.4}, "400 °C": {"r²SCAN": 4.8, "PBEsol": 5.9, "RPBE": 6.0, "spread": 1.2}}}, "log10 of the defect's own diffusion coefficient at 300 °C, in cm²/s": {"r²SCAN": -11.5, "PBEsol": -10.2, "RPBE": -10.0}, "limiting saddle, in r²SCAN": {"moving atoms": [{"element": "Si", "off the straight line": 0.1, "neighbours": {"Ti": "1 at 2.48, 1 at 2.53", "Si": "1 at 2.49, 1 at 2.78, 1 at 3.00"}, "Bader charge": -0.4}], "structure": {"elements, in order": "Si18Ti18Si31Ti30", "positions": [[13.6176, -2.967, 6.5819], [2.7235, 0.2862, 7.6323], [11.8019, -0.2862, 9.0767], [6.3549, 3.5393, 6.5819], [6.3549, 0.2862, 7.6323], [15.4333, -0.2862, 9.0767], [9.9863, 3.5393, 6.5819], [9.9863, 0.2862, 7.6323], [19.0647, -0.2862, 9.0767], [13.6176, 3.5393, 6.5819], [13.6176, 0.2862, 7.6323], [0.9078, -0.2862, 9.0767], [6.3549, -2.967, 6.5819], [17.249, 0.2862, 7.6323], [4.5392, -0.2862, 9.0767], [9.9863, -2.967, 6.5819], [20.8804, 0.2862, 7.6323], [8.1706, -0.2862, 9.0767], [11.8019, -1.1445, 6.5], [11.8019, -4.3977, 7.7143], [13.6176, -2.1087, 8.9948], [15.4333, -1.1445, 6.5], [4.5392, 2.1086, 7.7143], [17.249, -2.1087, 8.9948], [19.0647, -1.1445, 6.5], [8.1706, 2.1086, 7.7143], [9.9863, 4.3976, 8.9948], [11.8019, 5.3618, 6.5], [11.8019, 2.1086, 7.7143], [13.6176, 4.3976, 8.9948], [4.5392, -1.1445, 6.5], [15.4333, 2.1086, 7.7143], [6.3549, -2.1087, 8.9948], [8.1706, -1.1445, 6.5], [8.1706, -4.3977, 7.7143], [9.9863, -2.1087, 8.9948], [11.7968, -3.5445, 10.1078], [13.6142, -2.9894, 11.5302], [2.7265, 0.2763, 12.6367], [11.8132, -0.3101, 14.3067], [11.8069, -3.4305, 15.1621], [15.4374, -3.5459, 10.1121], [6.3546, 3.5336, 11.5476], [6.3539, 0.2858, 12.647], [15.4429, -0.2743, 14.1719], [15.4134, -3.4086, 15.2114], [8.1706, 2.9631, 10.1105], [9.9875, 3.5303, 11.5472], [9.9899, 0.2769, 12.6524], [19.0634, -0.2612, 14.2255], [8.1838, 3.0459, 15.1427], [11.8027, 2.9596, 10.1144], [13.6177, 3.5267, 11.555], [13.5998, 0.2895, 12.6334], [0.9052, -0.2665, 14.2075], [11.794, 3.0853, 15.1599], [15.432, 2.9614, 10.1134], [6.3551, -2.9756, 11.5475], [17.267, 0.2784, 12.6255], [4.5418, -0.2663, 14.2219], [15.4538, 3.0958, 15.15], [8.1717, -3.5403, 10.1104], [9.984, -2.9726, 11.5487], [20.8757, 0.2755, 12.6411], [8.1708, -0.2486, 14.2179], [8.1659, -3.4589, 15.1384], [3.0176, 5.5671, 16.0185], [2.7228, 1.1424, 10.1861], [11.7958, -1.1531, 11.5353], [11.7902, -4.4189, 12.6761], [13.6115, -2.1781, 13.8897], [2.7184, 1.3505, 15.0389], [6.3571, 1.1441, 10.191], [15.4268, -1.1511, 11.5334], [4.5458, 2.1097, 12.7017], [17.2694, -2.142, 13.9341], [6.3329, 1.3945, 15.0429], [9.9845, 1.141, 10.1954], [19.0688, -1.1553, 11.529], [8.1695, 2.102, 12.6737], [9.9766, 4.3636, 13.9356], [10.0146, 1.3624, 15.0502], [13.618, 1.1416, 10.1959], [11.801, 5.3544, 11.5282], [11.7897, 2.0989, 12.6909], [13.6161, 4.365, 13.9386], [13.635, 1.3904, 15.0823], [17.2517, 1.1481, 10.1843], [4.5427, -1.1518, 11.5318], [15.4385, 2.0865, 12.6874], [6.3728, -2.137, 13.9312], [17.2317, 1.3672, 15.0434], [9.9872, -5.3608, 10.1891], [8.1681, -1.1461, 11.5315], [8.1733, -4.4062, 12.6739], [9.9764, -2.135, 13.9373], [9.9992, -5.1248, 15.0349]]}}}, "across [010]": {"the hops in one period of r²SCAN's route, each in some orientation and sense": [4, 1, 3], "limiting hop": {"r²SCAN": 4, "PBEsol": 4, "RPBE": 4}, "migration barrier, eV": {"r²SCAN": 1.71, "PBEsol": 1.77, "RPBE": 1.5, "spread": "0.27 eV, or 16% of their mean size"}, "rates": {"r²SCAN unstable mode, i THz": 3.5, "r²SCAN Vineyard prefactor from form 1, in the fixed cell, THz": 13.0, "log10 of the passages over one such saddle each way, per second, over the number of defects in the lowest form": {"100 °C": {"r²SCAN": -10.0, "PBEsol": -10.7, "RPBE": -7.1, "spread": 3.6}, "300 °C": {"r²SCAN": -2.0, "PBEsol": -2.4, "RPBE": -0.1, "spread": 2.3}, "400 °C": {"r²SCAN": 0.3, "PBEsol": -0.1, "RPBE": 1.9, "spread": 2.0}}}, "log10 of the defect's own diffusion coefficient at 300 °C, in cm²/s": {"r²SCAN": -16.0, "PBEsol": -16.5, "RPBE": -14.1}, "limiting saddle, in r²SCAN": {"moving atoms": [{"element": "Si", "off the straight line": 0.62, "neighbours": {"Si": "1 at 2.27", "Ti": "1 at 2.50, 1 at 3.34"}, "Bader charge": -0.2}], "structure": {"elements, in order": "Si18Ti18Si31Ti30", "positions": [[13.6176, -2.967, 6.5819], [2.7235, 0.2862, 7.6323], [11.8019, -0.2862, 9.0767], [6.3549, 3.5393, 6.5819], [6.3549, 0.2862, 7.6323], [15.4333, -0.2862, 9.0767], [9.9863, 3.5393, 6.5819], [9.9863, 0.2862, 7.6323], [19.0647, -0.2862, 9.0767], [13.6176, 3.5393, 6.5819], [13.6176, 0.2862, 7.6323], [0.9078, -0.2862, 9.0767], [6.3549, -2.967, 6.5819], [17.249, 0.2862, 7.6323], [4.5392, -0.2862, 9.0767], [9.9863, -2.967, 6.5819], [20.8804, 0.2862, 7.6323], [8.1706, -0.2862, 9.0767], [11.8019, -1.1445, 6.5], [11.8019, -4.3977, 7.7143], [13.6176, -2.1087, 8.9948], [15.4333, -1.1445, 6.5], [4.5392, 2.1086, 7.7143], [17.249, -2.1087, 8.9948], [19.0647, -1.1445, 6.5], [8.1706, 2.1086, 7.7143], [9.9863, 4.3976, 8.9948], [11.8019, 5.3618, 6.5], [11.8019, 2.1086, 7.7143], [13.6176, 4.3976, 8.9948], [4.5392, -1.1445, 6.5], [15.4333, 2.1086, 7.7143], [6.3549, -2.1087, 8.9948], [8.1706, -1.1445, 6.5], [8.1706, -4.3977, 7.7143], [9.9863, -2.1087, 8.9948], [11.8043, -3.5463, 10.1135], [13.6178, -2.9793, 11.557], [2.7233, 0.2824, 12.6532], [11.7902, -0.2842, 14.2295], [11.7345, -3.3515, 15.0915], [15.4341, -3.5422, 10.1123], [6.3578, 3.5345, 11.5505], [6.354, 0.2718, 12.6347], [15.4314, -0.2619, 14.2154], [15.446, -3.4601, 15.1464], [8.1702, 2.9651, 10.1099], [9.9874, 3.5305, 11.5445], [9.9873, 0.2801, 12.6314], [19.0717, -0.2647, 14.2299], [8.1691, 3.0509, 15.1427], [11.8028, 2.9632, 10.1091], [13.6163, 3.5306, 11.5481], [13.6132, 0.2709, 12.6382], [0.9039, -0.2894, 14.196], [11.7992, 3.0562, 15.14], [15.4329, 2.9629, 10.1105], [6.353, -2.9767, 11.5484], [17.2494, 0.2704, 12.6464], [4.5468, -0.2857, 14.2104], [15.4364, 3.0449, 15.1378], [8.1692, -3.5447, 10.1098], [9.9862, -2.9856, 11.545], [20.8783, 0.2773, 12.6529], [8.16, -0.2477, 14.2018], [8.1725, -3.4804, 15.1351], [1.6156, 2.3856, 17.0822], [2.7262, 1.1422, 10.1887], [11.8, -1.1559, 11.5237], [11.7986, -4.4009, 12.7008], [13.6399, -2.1262, 13.9311], [2.6896, 1.352, 15.0714], [6.3546, 1.1472, 10.187], [15.4338, -1.154, 11.5311], [4.5548, 2.0971, 12.6723], [17.2446, -2.144, 13.9468], [6.3461, 1.3656, 15.0344], [9.9855, 1.1474, 10.184], [19.0678, -1.1525, 11.5338], [8.1707, 2.0958, 12.6702], [9.9802, 4.3555, 13.9309], [9.9862, 1.3681, 15.0323], [13.6186, 1.1439, 10.1888], [11.8009, 5.354, 11.5245], [11.8015, 2.0922, 12.6734], [13.6216, 4.3557, 13.9377], [13.6093, 1.3625, 15.035], [17.2486, 1.143, 10.1915], [4.5352, -1.1545, 11.5318], [15.4316, 2.0893, 12.6707], [6.368, -2.1507, 13.9407], [17.2463, 1.3551, 15.0485], [9.9848, -5.3649, 10.19], [8.1735, -1.1585, 11.5289], [8.1655, -4.4184, 12.6707], [9.9223, -2.1137, 13.9024], [10.0253, -5.1527, 15.0974]]}}}}, "for reference, copper's adatom on (111), calculated alike": {"migration barrier, eV": {"r²SCAN": 0.05, "PBEsol": 0.05, "RPBE": 0.05}, "activation energy, with its formation, eV": {"r²SCAN": 0.94, "PBEsol": 0.99, "RPBE": 0.75}}, "doubts": ["Some of these results are doubtful; see the notes after them."], "notes_on_the_results": {"doubts": ["In r²SCAN the Si adatom on (001) forms for under 0.15 eV, so in equilibrium this face wouldn't stay as it was cut."]}, "run_times": ["r²SCAN relaxation of the crystal, and its stresses in each functional, in the DFT code (8 atoms): 76 s on 16 vCPUs (AMD EPYC).", "r²SCAN relaxation of the clean face in the DFT code (16 atoms): 11 s on 16 vCPUs (AMD EPYC).", "r²SCAN relaxation, 4 runs (96 to 97 atoms): 8 to 16 s each on one H100.", "r²SCAN single point, with a search for lower electronic states, in the DFT code, 9 runs (96 to 97 atoms): 30 to 41 s each on one H100.", "PBEsol single point, with a search for lower electronic states, in the DFT code, 9 runs (96 to 97 atoms): 15 to 33 s each on one H100.", "RPBE single point, with a search for lower electronic states, in the DFT code, 9 runs (96 to 97 atoms): 16 to 27 s each on one H100.", "r²SCAN vibrations in the DFT code (96 atoms): 51 s on one H100.", "search for forms and paths on a learned potential, 2 runs (97 atoms): 544 to 852 s each on 16 vCPUs (AMD EPYC).", "r²SCAN single points on proposed structures in the DFT code, 2 runs (97 atoms): 11 to 14 s each on one H100.", "r²SCAN relaxation, 2 runs (97 atoms): 45 to 54 s each on 16 vCPUs (AMD EPYC, AMD EPYC 9R45).", "r²SCAN climbing-image elastic band in the DFT code, 5 runs (97 atoms): 18 to 29 s each on one H100.", "r²SCAN vibrations, for some of the atoms, in the DFT code, 15 runs (97 atoms): 73 to 104 s each on one H100."]}